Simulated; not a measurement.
{"formula": "C16H18Cu3N2O18P4", "space_group": "P-1", "property": "band gap and magnetic moments under pressure", "method": {"name": "r²SCAN+rVV10, from cells of slightly less and more volume with the shape and atoms relaxed, at 0 K", "program": "dft", "known_error": "In our tests of r²SCAN on nine mostly stiff crystals without moments, the gap's dE/d ln V was on average 1.0 eV from the measured one and its dE/dP 7 meV per GPa, though a soft crystal's error per GPa can be many times that, and those tests say nothing of a magnet's slopes."}, "notes": ["Its molecules, chains or layers are only weakly bound to one another, so the modulus, and any slope per GPa, is rough.", "The remaining notes are on the crystal's structure and ground state.", "r²SCAN binds monovalent Cu in oxides too weakly against divalent Cu and the metal, by about 0.1 eV for each Cu atom in our test against measurement. So it makes Cu₂O unstable against CuO and Cu, though the real one is stable.", "Without a U, the gap in r²SCAN+rVV10 of a compound with moments on an open d shell can be several times too narrow.", "r²SCAN+rVV10 can choose the wrong magnetic order, or give one to a crystal that really has none."], "caution": "Some of these results are doubtful; see the notes after them.", "values": {"gap_slope_with_pressure_meV_per_GPa": 21.2, "gap_slope_with_log_volume_eV": -0.46, "least_direct_gap_slope_with_log_volume_eV": -0.46, "log_moment_slope_with_log_volume": -0.02, "hydrostatic_bulk_modulus_GPa": 21.6}, "structure": {"cell": {"a": 8.286, "b": 8.754, "c": 9.615, "alpha": 109.36, "beta": 100.13, "gamma": 108.46}, "sites": [["N", "2i", 0.2433, 0.5332, 0.1084], ["H", "2i", 0.1286, 0.5056, 0.6126], ["H", "2i", 0.1528, 0.8949, 0.4765], ["H", "2i", 0.157, 0.4098, 0.0922], ["H", "2i", 0.2098, 0.6483, 0.3216], ["H", "2i", 0.2823, 0.43, 0.8956], ["H", "2i", 0.3506, 0.9708, 0.922], ["H", "2i", 0.4236, 0.8638, 0.7698], ["H", "2i", 0.4246, 0.9504, 0.3728], ["H", "2i", 0.4918, 0.2824, 0.0644], ["Cu", "1a", 0, 0, 0], ["Cu", "2i", 0.2739, 0.2444, 0.5227], ["C", "2i", 0.1905, 0.9022, 0.6897], ["C", "2i", 0.279, 0.673, 0.2406], ["C", "2i", 0.3214, 0.5483, 0], ["C", "2i", 0.3735, 0.9663, 0.8126], ["C", "2i", 0.4002, 0.8379, 0.2682], ["C", "2i", 0.4459, 0.71, 0.0244], ["C", "2i", 0.4842, 0.4402, 0.4154], ["C", "2i", 0.4897, 0.8584, 0.1605], ["P", "2i", 0.0328, 0.7084, 0.7029], ["P", "2i", 0.0955, 0.071, 0.7282], ["O", "2i", 0.0097, 0.2262, 0.1457], ["O", "2i", 0.0992, 0.0119, 0.3765], ["O", "2i", 0.1131, 0.1374, 0.9009], ["O", "2i", 0.1248, 0.3898, 0.4444], ["O", "2i", 0.1327, 0.5864, 0.7173], ["O", "2i", 0.2098, 0.2228, 0.6979], ["O", "2i", 0.2139, 0.8502, 0.5409], ["O", "2i", 0.3979, 0.2768, 0.3704], ["O", "2i", 0.4527, 0.4846, 0.6654]], "relaxed_in": "r²SCAN+rVV10", "starting_structure": "a measured one from the Crystallography Open Database"}, "ground_state": {"method": "r²SCAN+rVV10", "program": "dft", "energy_above_hull_meV_per_atom": 210, "band_gap_eV": 1.71, "magnetic_order": "antiferromagnetic"}, "notes_on_the_results": {"notes": ["With 2% less and more volume (steps of 0.02 in ln V), and the shape and atoms relaxed, in the same magnetic order, the pressure changes by +0.47 and −0.39 GPa, which is a bulk modulus of 21.6 GPa. Each 1% of volume changes a by 0.74%, b by 0.37% and c by 0.01%, and the angles too.", "The r²SCAN+rVV10 gap changes by +8 meV when squeezed and by −10 meV when stretched, so dE/d ln V is −0.46 eV and dE/dP is 21.2 meV per GPa.", "The gap stays direct, so the least direct gap has nearly the same slope.", "The integral of the spin density's size, which is 0.05 μB per atom, changes by +0.04% when squeezed and by −0.04% when stretched, so d ln m/d ln V is −0.02.", "A slope of under 1 eV in the volume is within the method's error, so even its sign is unsure.", "The remaining notes are on the crystal's structure and ground state.", "Its volume ends 5% smaller than in the measured structure from which it began. The calculation leaves out thermal and zero-point expansion."]}, "run_times": {"this_property": ["r²SCAN+rVV10 relaxation in a fixed cell, 11 runs (122 atoms, 40 k-points, spin-polarised): from 2.0 min (5 steps) to 9.0 min (10 steps) on 16 vCPUs, summing to 57 min.", "r²SCAN+rVV10 single point with band energies, 3 runs (122 atoms, 40 k-points, bands at 41 k-points, spin-polarised): 86 s to 4.2 min each on 16 vCPUs, summing to 9.8 min.", "Together these used 18 vCPU-hours."]}}